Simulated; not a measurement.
{"formula": "Sc2TeSe2", "space_group": "Immm", "property": "effective masses", "method": {"name": "r²SCAN+rVV10 without spin–orbit coupling or phonons, as the bare bands' conductivity masses, averaged over each edge's carriers at 300 K", "program": "The DFT code and BoltzTraP2 26.3.1", "known_error": "In our tests against HSE06 with spin–orbit coupling, r²SCAN's mean masses were 8% off for the electrons of 12 semiconductors and 13% off for the holes of nine, which were mostly too light."}, "notes": ["A carrier's mass is the harmonic mean over directions.", "The distance to the next band is the least at one k-point, among the states within 0.1 eV of the edge.", "Spin–orbit coupling on its heavy atoms can change the masses markedly.", "Coordinates of k are in the reciprocal axes of the conventional cell.", "The remaining notes are on the crystal's structure and ground state.", "Without spin–orbit coupling, a narrow gap in r²SCAN+rVV10 of a compound of Sb, Te, Hg or Tl can be too wide as well as too narrow.", "With spin–orbit coupling a gap in r²SCAN+rVV10 is usually too narrow, so it needn't be nearer the real one than the gap without."], "structure": {"cell": {"a": 3.96, "b": 5.354, "c": 12.523}, "sites": [["Sc", "4i", 0, 0, 0.1687], ["Te", "2b", 0, 0.5, 0.5], ["Se", "4j", 0.5, 0, 0.3143]], "relaxed_in": "r²SCAN+rVV10", "starting_structure": "a calculated one, made by putting other elements into a structure from the Materials Project or the Crystallography Open Database and relaxing it with the learned potential PET-OMat"}, "values": {"electron_mass_mₑ": 0.59, "electron_masses_by_direction_mₑ": {"along c": 0.48, "along b": 0.56, "along a": 0.84}, "electron_density_of_states_mass_mₑ": 1.0, "effective_density_of_conduction_states_at_300_K_per_cm3": 2.6e+19, "conduction_bottom_at": "near k = (0.31, 0, 1)", "distance_to_the_next_conduction_band_eV": 0.19, "hole_mass_mₑ": 0.28, "hole_masses_by_direction_mₑ": {"along a": 0.15, "along c": 0.46, "along b": 0.55}, "hole_density_of_states_mass_mₑ": 0.31, "effective_density_of_valence_states_at_300_K_per_cm3": 4.4e+18, "valence_top_at": "Γ", "distance_to_the_next_valence_band_eV": 0.17}, "ground_state": {"method": "r²SCAN+rVV10", "program": "dft", "energy_above_hull_meV_per_atom": 33, "magnetic_order": "none"}, "run_times": {"this_property": ["r²SCAN+rVV10 single point with band energies, 2 runs (5 atoms, 200 k-points): 15 s (bands at 196 k-points) and 21 s (bands at 77 k-points) on 4 vCPUs.", "r²SCAN+rVV10 single point with band energies, 4 runs (5 atoms, 200 k-points): from 6 s (bands at 255 k-points) to 8 s (bands at 320 k-points) on 16 vCPUs, summing to 28 s.", "BoltzTraP2, band interpolation and Boltzmann transport (5 atoms, 5 bands, 736 irreducible k-points): 36 s on 4 vCPUs (AMD EPYC).", "Together these used 12 vCPU-minutes."]}}